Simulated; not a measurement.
{"subject": "a clean grain boundary", "material": "Au (fcc)", "boundary": "Σ5 (210)[001] symmetric tilt boundary", "method": "Plane-wave PAW DFT in our DFT code, at 0 K, without vibrations or spin–orbit coupling. The cell is a periodic bicrystal of 116 atoms, with two equivalent boundaries about 14 Å apart. r²SCAN relaxed its atoms (to 0.01 eV/Å, from a shaken start in place of the program's test for saddles) and its third vector, with the other two held at r²SCAN's bulk lattice. The boundary's energy is the bicrystal's excess over the perfect crystal, on the same k-points in the plane. The work of separation is the energy to part one boundary into two faces in the same repeat, so it has no plastic work and no larger reconstruction. The faces are as the cut leaves them, and may keep part of the boundary. r²SCAN relaxed the faces on a coarser mesh, and their energy is on the bicrystal's. The values in PBEsol and RPBE are single points on r²SCAN's structures, scaled evenly to each method's own bulk volume. The bicrystal's mesh has 48 k-points, a Gaussian smearing of 0.15 eV is extrapolated to none, and the smooth cutoff's middle is 450 eV in r²SCAN, 450 eV in PBEsol and 450 eV in RPBE. The search for lower electronic states was on for these energies.", "search": "Potentials only proposed the structures. 22,169 trials, many with annealing, varied the grains' slide and the boundary's number of atoms, in repeats of up to 5 coincidence cells. Most ran on the learned potential NEP89, and the learned potential PET-MAD ranked the best. The first two searches, which were independent, ended on the same energy. r²SCAN relaxed 7 candidates, and this is the lowest that ended soundly, or the simplest within 0.003 J/m² plus 0.7% of it. The cut is the weakest that the potential found among 96 flat and wavy ones, with the two weakest compared in r²SCAN.", "lab_check": "This sort missed its lab check, of clean boundaries in metals. The median of three of our higher-energy boundaries stood for a polycrystal. The energies were measured hot, and ours are at 0 K. Works of separation are unchecked.", "our_tests": "These are of samples from all our crystals. Of 62 boundaries searched again, about three times as long and from other seeds, 4 fell by 3 to 5% in energy and no other by over 1%. In 30, grains 1.7 times as thick changed the energy by 1.3% on average (at most 6.5%), and the excess volume by 0.03 Å (10% of its mean). Relaxing 13 again, with no symmetry and the program's own tolerances and test for saddles, left 12 within 0.5%, while one grain of the other transformed. On six, VASP's r²SCAN was within 3% of our DFT code's in the work of separation, and in the energy within 4%, or 0.003 J/m² for a twin of 0.02.", "geometry": {"relation": "The upper grain is the lower one turned by 180° about the boundary's normal.", "disorientation_deg": 36.9, "lower_grain's_directions": {"x": "[001]", "y": "[1-20]"}, "r²SCAN_lattice_constants_A": [4.124, 4.124, 4.124], "in_series": ["symmetric tilt about [001], at 53.1° (the tilt angle, which is 0° on (100))", "symmetric tilt about [11-2], at 101.5° (the tilt angle, which is 0° on (1-10))", "the misorientation of the (310) twin, on other planes through [001], at 45.0° (the plane's inclination to (310))"]}, "boundary_energy_J_m2": {"r²SCAN": 0.393, "PBEsol": 0.555, "RPBE": 0.324}, "work_of_separation_J_m2": {"r²SCAN": 1.65, "PBEsol": 1.88, "RPBE": 0.92}, "agreement": "The methods agree on the sign of the boundary's energy, and span 59% of r²SCAN's value. The methods agree on the sign of the work of separation, and span 58% of r²SCAN's value.", "r²SCAN_form": {"about": "A bond joins atoms within 3.52 Å. An atom is disturbed if its nearest shells, of twelve or more atoms, lie, as a root mean square, over a tenth of the shortest bond from their places in either grain. A hole's radius is the distance from its middle to the nearest nucleus. Counts are for one boundary.", "excess_volume_A3_per_A2": 0.35, "repeat_in_coincidence_cells": 4, "repeat's_area_A2": 76.1, "the_boundary's_plane_is": "a glide plane", "disturbed_atoms_per_nm2": 36.8, "net_bonds_missing_per_nm2": 18.4, "bonds_cut_in_separation_per_nm2": 39.4, "shortest_distances_A": {"bicrystal": {"Au–Au": 2.73}, "bulk": {"Au–Au": 2.92}}, "roomiest_hole's_radius_A": {"bicrystal": 2.23, "bulk": 2.06}}, "r²SCAN_sites": {"about": "The 12 most disturbed of the boundary's unlike sites, and then the bulk's.", "columns": ["element", "height_over_the_boundary_A", "in_each_repeat", "bonds", "shortest_bond_A", "mean_bond_A", "voronoi_volume_A3", "bader_charge_e"], "rows": [["Au", 0.61, 2, 10, 2.84, 2.98, 20.0, 0.01], ["Au", 0.5, 4, 11, 2.73, 2.93, 18.3, -0.02], ["Au", 0.56, 2, 10, 2.73, 2.84, 17.5, -0.04], ["Au", 1.35, 4, 11, 2.75, 2.95, 18.9, 0.0], ["Au", 1.34, 2, 12, 2.73, 3.02, 19.2, 0.0], ["Au", 2.19, 4, 11, 2.83, 2.91, 18.2, -0.01], ["Au", 2.51, 2, 11, 2.73, 2.87, 17.2, -0.02], ["Au", 3.15, 2, 11, 2.79, 2.92, 18.7, 0.01], ["Au", 2.22, 2, 12, 2.86, 2.96, 18.3, 0.0], ["Au", 3.12, 4, 11, 2.84, 2.92, 18.2, 0.01], ["Au", 4.01, 2, 12, 2.85, 2.94, 17.9, 0.0], ["Au", 5.1, 2, 12, 2.81, 2.91, 17.4, 0.0], ["Au", "bulk", null, 12, 2.92, 2.92, 17.5, 0.0]]}, "r²SCAN_other_forms": [{"repeat_in_coincidence_cells": 4, "boundary_energy_J_m2": 0.4, "excess_volume_A3_per_A2": 0.34}, {"repeat_in_coincidence_cells": 5, "boundary_energy_J_m2": 0.428, "excess_volume_A3_per_A2": 0.34}], "r²SCAN_structure": {"about": "The relaxed bicrystal, in Cartesian Å. One boundary lies at z = 13.72, and the other at about 0.", "cell": [[8.249, 0.0, 0.0], [0.0, 9.223, 0.0], [0.0, 0.0, 27.448]], "atoms": ["Au 4.62 3.72 0.49", "Au 1.57 3.72 0.50", "Au 7.22 8.39 0.56", "Au 3.09 1.33 0.61", "Au 7.22 1.81 1.34", "Au 5.21 6.38 1.35", "Au 0.98 6.38 1.35", "Au 5.07 0.03 2.19", "Au 1.12 0.03 2.19", "Au 7.22 4.54 2.22", "Au 3.09 4.75 2.51", "Au 5.13 2.76 3.11", "Au 1.06 2.76 3.12", "Au 3.10 7.47 3.15", "Au 7.22 7.36 3.19", "Au 3.09 0.98 4.01", "Au 7.22 0.91 4.05", "Au 5.21 5.53 4.15", "Au 0.98 5.53 4.16", "Au 1.04 8.31 4.99", "Au 5.15 8.31 4.99", "Au 7.22 3.66 5.04", "Au 3.09 3.66 5.10", "Au 5.16 1.85 5.89", "Au 1.03 1.84 5.91", "Au 3.10 6.45 5.94", "Au 7.21 6.46 5.97", "Au 3.09 0.01 6.82", "Au 7.22 0.01 6.82", "Au 1.03 4.60 6.90", "Au 5.16 4.60 6.91", "Au 1.04 7.37 7.75", "Au 5.15 7.38 7.79", "Au 7.22 2.77 7.82", "Au 3.09 2.76 7.83", "Au 5.16 0.95 8.63", "Au 1.03 0.95 8.69", "Au 3.10 5.52 8.73", "Au 7.21 5.52 8.74", "Au 7.27 8.30 9.56", "Au 3.04 8.31 9.57", "Au 1.03 3.70 9.67", "Au 5.15 3.63 9.72", "Au 1.03 6.47 10.54", "Au 5.15 6.37 10.57", "Au 7.19 1.85 10.61", "Au 3.12 1.85 10.61", "Au 5.16 9.08 11.22", "Au 1.03 0.07 11.51", "Au 7.13 4.58 11.54", "Au 3.18 4.58 11.54", "Au 7.27 7.45 12.37", "Au 3.04 7.46 12.38", "Au 1.03 2.80 12.39", "Au 5.16 3.28 13.12", "Au 1.03 5.45 13.17", "Au 6.68 0.89 13.23", "Au 3.63 0.89 13.23", "Au 3.63 5.50 14.22", "Au 6.68 5.50 14.22", "Au 1.03 0.84 14.28", "Au 5.16 7.90 14.33", "Au 1.03 7.41 15.06", "Au 3.04 2.85 15.07", "Au 7.27 2.84 15.08", "Au 3.18 9.19 15.91", "Au 7.13 9.19 15.91", "Au 1.03 4.68 15.94", "Au 5.16 4.47 16.23", "Au 3.12 6.46 16.84", "Au 7.19 6.47 16.84", "Au 5.15 1.76 16.88", "Au 1.03 1.86 16.91", "Au 5.15 8.24 17.73", "Au 1.03 8.31 17.77", "Au 3.04 3.69 17.88", "Au 7.27 3.69 17.88", "Au 7.21 0.91 18.71", "Au 3.10 0.91 18.72", "Au 1.03 5.56 18.76", "Au 5.16 5.56 18.82", "Au 3.09 7.37 19.62", "Au 7.22 7.38 19.63", "Au 5.15 2.77 19.66", "Au 1.04 2.76 19.70", "Au 5.16 9.21 20.54", "Au 1.03 9.21 20.54", "Au 7.22 4.62 20.63", "Au 3.09 4.62 20.63", "Au 7.21 1.85 21.48", "Au 3.10 1.84 21.51", "Au 1.03 6.46 21.54", "Au 5.16 6.46 21.56", "Au 3.09 8.28 22.35", "Au 7.22 8.27 22.41", "Au 5.15 3.70 22.46", "Au 1.04 3.70 22.46", "Au 0.98 0.92 23.29", "Au 5.21 0.92 23.30", "Au 7.22 5.52 23.40", "Au 3.09 5.59 23.44", "Au 7.22 2.75 24.26", "Au 3.10 2.86 24.30", "Au 1.06 7.37 24.33", "Au 5.13 7.37 24.33", "Au 3.09 0.14 24.94", "Au 7.22 9.15 25.23", "Au 1.12 4.64 25.26", "Au 5.07 4.64 25.26", "Au 0.98 1.77 26.10", "Au 5.21 1.76 26.10", "Au 7.22 6.43 26.11", "Au 3.09 5.94 26.84", "Au 7.22 3.78 26.89", "Au 1.57 8.33 26.95", "Au 4.62 8.33 26.95"]}, "run_times": ["search for the boundary's low forms, on the learned potential NEP89 (in LAMMPS) and the learned potential PET-MAD, 5 runs: 1,261 to 1,463 s each on 16 vCPUs (AMD EPYC, Intel Xeon).", "r²SCAN relaxation of the bulk, in our DFT code (1 atoms): 11 s on 16 vCPUs (AMD EPYC).", "r²SCAN relaxation of one form of the boundary, with single points of it and of the perfect crystal, in our DFT code, 2 runs (116 atoms): 337 to 436 s each on 16 vCPUs (AMD EPYC).", "r²SCAN relaxation of one form of the boundary, with single points of it and of the perfect crystal, in our DFT code (136 atoms): 206 s on 32 vCPUs (AMD EPYC).", "r²SCAN relaxation of one form of the boundary, with single points of it and of the perfect crystal, in our DFT code, 4 runs (28 atoms): 124 to 151 s each on 8 vCPUs (AMD EPYC).", "search for the boundary's lowest vacancy and self-interstitial, on the search's potentials (116 atoms): 77 s on 16 vCPUs (Intel Xeon).", "r²SCAN relaxation of the boundary's supercell, in our DFT code, 4 runs (114 to 118 atoms): 45 to 101 s each on 16 vCPUs (AMD EPYC).", "search for the weakest cut, on the learned potential PET-MAD (116 atoms): 102 s on 16 vCPUs (Intel Xeon).", "r²SCAN relaxation and single point of the cleaved cell, in our DFT code, 2 runs (116 atoms): 666 to 729 s each on 32 vCPUs (AMD EPYC).", "r²SCAN single points of the bicrystal and the perfect crystal, in our DFT code, 3 runs (116 to 136 atoms): 423 to 766 s each on 32 vCPUs (AMD EPYC).", "PBEsol relaxation of the bulk, in our DFT code (1 atoms): 11 s on 16 vCPUs (AMD EPYC).", "PBEsol single points of the bicrystal and the perfect crystal, in our DFT code, in which at least one calculation stopped for want of memory: 463 s on 16 vCPUs (AMD EPYC).", "PBEsol single points of the bicrystal and the perfect crystal, in our DFT code (116 atoms): 433 s on 32 vCPUs (AMD EPYC).", "PBEsol single point of the cleaved cell, in our DFT code (116 atoms): 460 s on 32 vCPUs (AMD EPYC).", "RPBE relaxation of the bulk, in our DFT code (1 atoms): 11 s on 16 vCPUs (AMD EPYC).", "RPBE single points of the bicrystal and the perfect crystal, in our DFT code, in which at least one calculation stopped for want of memory: 519 s on 16 vCPUs (AMD EPYC).", "RPBE single points of the bicrystal and the perfect crystal, in our DFT code (116 atoms): 457 s on 32 vCPUs (AMD EPYC).", "RPBE single point of the cleaved cell, in our DFT code (116 atoms): 423 s on 32 vCPUs (AMD EPYC)."]}